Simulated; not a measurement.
{"formula": "Rb4CmF10", "space_group": "P-1", "property": "effective masses", "method": {"name": "r²SCAN without spin–orbit coupling or phonons, as the bare bands' conductivity masses, averaged over each edge's carriers at 300 K", "program": "The DFT code and BoltzTraP2 26.3.1"}, "notes": ["A carrier's mass is the harmonic mean over directions.", "The distance to the next band is the least at one k-point, among the states within 0.1 eV of the edge.", "A density-of-states mass is that of one band with both spins which would hold as many carriers.", "The moments are held in their order, which a real crystal may have lost at 300 K. Another order, even of nearly the same energy, can halve or double a heavy mass.", "Values are capped at 50 mₑ. A heavier mass is only rough, and the interpolation's noise can make it far too light.", "In reality an actinide's 5f bands are much changed by spin–orbit coupling and by correlation, which are left out, so the figures for any edge that is made of them are only a rough guide.", "Coordinates of k are in the reciprocal axes of the conventional cell.", "The remaining notes are on the crystal's structure and ground state.", "Nearly all the compounds of Cm from which the hull is built are copies of like elements' compounds, so a missing competing phase is likelier than usual.", "A partly filled 5f shell has several states in r²SCAN, and a calculation can end in one that is up to 0.1 eV per atom above the lowest, with another gap and another ranking of the magnetic orders. An order of the 5f electrons can distort a crystal far more here than it really does: in our tests it strained a cubic one by 3.5%.", "The ground state's moments on curium are the spins alone, without the orbital moments that spin–orbit coupling brings. The real moments on curium, and their order, may be quite different, or they may vanish.", "r²SCAN puts the filled 5f levels of curium too high and the empty ones too low, so the real gap may be much wider than r²SCAN's, as it was by 1.5 to 2 eV in our tests of three dioxides.", "r²SCAN can choose the wrong magnetic order, or give one to a crystal that really has none."], "caution": "Some of these results are doubtful; see the notes after them.", "values": {"electron_mass_mₑ": 34, "electron_masses_by_direction_mₑ": {"at 2° from b": 14, "at 17° from the normal to the bc plane": "over 50", "at 3° from the normal to the ab plane": "over 50"}, "electron_density_of_states_mass_mₑ": 12, "effective_density_of_conduction_states_at_300_K_per_cm3": 1e+21, "conduction_bottom_at": "zone-boundary point k = (0.5, 0.5, 0.5)", "distance_to_the_next_conduction_band_of_its_spin_eV": 0.71, "distance_to_the_conduction_bottom_of_the_other_spin_eV": 2.47, "hole_mass_mₑ": 39, "hole_masses_by_direction_mₑ": {"at 21° from a": 22, "at 19° from b": 50, "at 19° from the normal to the ab plane": "over 50"}, "hole_density_of_states_mass_mₑ": 14, "effective_density_of_valence_states_at_300_K_per_cm3": 1.3e+21, "valence_top_at": "zone-boundary point k = (0, 0, 0.5)", "distance_to_the_next_valence_band_of_its_spin_eV": 0.01, "distance_to_the_valence_top_of_the_other_spin_eV": 0.29}, "structure": {"cell": {"a": 6.004, "b": 7.514, "c": 7.72, "alpha": 78.77, "beta": 67.35, "gamma": 67.36}, "sites": [["Rb", "2i", 0.2268, 0.3922, 0.1643], ["Rb", "2i", 0.3868, 0.8102, 0.4115], ["Cm", "1a", 0, 0, 0], ["F", "2i", 0.0462, 0.0832, 0.2418], ["F", "2i", 0.1323, 0.2407, 0.9078], ["F", "2i", 0.1666, 0.4961, 0.5039], ["F", "2i", 0.2901, 0.7578, 0.0942], ["F", "2i", 0.3695, 0.9136, 0.7609]], "relaxed_in": "r²SCAN", "starting_structure": "a guess, made by putting other elements into another crystal's structure, with its cell estimated from like compounds, by learned potentials and a fit to DFT's volumes"}, "ground_state": {"method": "r²SCAN", "program": "dft", "energy_above_hull_meV_per_atom": 21, "magnetic_order": "ferrimagnetic", "kind_of_order_is_decided_in_this_method": false}, "notes_on_the_results": {"notes": ["Electrons, whose edge lies at the zone-boundary point k = (0.5, 0.5, 0.5): 14.0 mₑ at 2° from b, 66 at 17° from the normal to the bc plane and 540 at 3° from the normal to the ab plane, with a harmonic mean of 33.9. Their density-of-states mass, that of one band with both spins which would hold as many carriers as all their valleys do, is 11.7 mₑ. At the edge's own wavevector, the next band of its spin lies 0.77 eV higher. Among the states within 0.1 eV of the edge, that vertical distance falls to about 0.71 eV. The other spin's edge lies about 2.47 eV higher.", "Holes, whose edge lies at the zone-boundary point k = (0, 0, 0.5): 22.4 mₑ at 21° from a, 49.9 at 19° from b and 84 at 19° from the normal to the ab plane, with a harmonic mean of 39.2. Their density-of-states mass, that of one band with both spins which would hold as many carriers as all their valleys do, is 13.9 mₑ. At the edge's own wavevector, the next band of its spin lies 0.17 eV lower. Among the states within 0.1 eV of the edge, that vertical distance falls to about 0.01 eV. The other spin's edge lies about 0.29 eV lower.", "HSE06 puts the valence top at zone-boundary point k = (0, 0.5, 0), so the holes' masses may differ from these.", "The gap of these bands, 0.27 eV, is well under HSE06's, 1.21, so their edges may be other states than the real ones, or have other shapes.", "The remaining notes are on the crystal's structure and ground state.", "The crystal's relaxation began in space group I4/m with 15 atoms in the primitive cell, and didn't keep that symmetry.", "The magnetic order is undecided, since the lowest states are too close to rank with confidence."], "on_the_method": {"known_error": "We have no test on magnets or on bands as narrow as its electrons' and holes', whose masses depend strongly on the functional, and whose real carriers often hop as small polarons."}}, "run_times": {"this_property": ["r²SCAN single point with band energies, 3 runs (15 atoms, 128 k-points, spin-polarised): from 3.5 min (bands at 1 k-point) to 5.8 min (bands at 106 k-points) on 4 vCPUs (Intel Xeon), summing to 14 min.", "r²SCAN single point with band energies, 2 runs (15 atoms, 128 k-points, bands at 320 k-points, spin-polarised): 88 s to 1.7 min each on 16 vCPUs (Intel Xeon).", "BoltzTraP2, band interpolation and Boltzmann transport (15 atoms, 9 bands, 138 irreducible k-points): 7 s on 4 vCPUs (AMD EPYC).", "Together these used 1.8 vCPU-hours."]}}